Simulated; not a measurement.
{"formula": "YAuGe", "space_group": "P6_3mc", "property": "relaxed structure and ground state", "method": {"name": "r²SCAN+D4", "program": "dft", "in_general": "The crystal is relaxed with density functional theory in a plane-wave PAW code, using r²SCAN+D4, with spin. That is r²SCAN, a meta-GGA functional, with the D4 correction for dispersion forces. DFT starts from a learned potential's guess (PET-MAD or PET-OMat) where that lies near the starting structure, and from the starting structure too where the guess goes far. A few collinear magnetic orders are tried wherever a moment survives, and the relaxation keeps the starting symmetry unless such an order lowers it. All this is at 0 K, for perfectly ordered crystals, without zero-point energy, spin–orbit coupling or a Hubbard U. D4 adds an attraction between pairs of atoms, whose strength goes by their elements, their numbers of neighbours and their estimated charges, and a term for triples. For many elements the pairs' strength can change abruptly with the number of neighbours, which put steps of up to 40 meV per atom in the energies of their measured crystals as we scaled the cells. Such steps turned up with Be, Na, Mg, K, Ca, Cr, Mn, Fe, Co, Ni, Rb, Sr, Tc, Ru, Pd, In, Sn, Cs, Ba, Eu, Re, Os, Tl and Pb, though seldom with some of them. Smaller ones, of up to about 7 meV per atom, also turned up with some of the other elements, most often Mo and W."}, "values": {"volume_Å3_per_atom": 20.72, "density_g_per_cm3": 9.58, "formation_energy_eV_per_atom": -0.922, "band_gap_eV": 0.0, "magnetic_order": "none"}, "structure": {"cell": {"a": 4.414, "c": 7.368}, "sites": [["Y", "2a", 0, 0, 0], ["Au", "2b", "1/3", "2/3", 0.2162], ["Ge", "2b", "1/3", "2/3", 0.7917]], "relaxed_in": "r²SCAN+D4", "starting_structure": "a measured one from the Crystallography Open Database", "before_relaxation": {"space_group": "P6_3mc", "cell": {"a": 4.41, "c": 7.309}, "sites": [["Y", "2a", 0, 0, 0], ["Au", "2b", "1/3", "2/3", 0.2159], ["Ge", "2b", "1/3", "2/3", 0.7909]]}}, "measured": ["Measured at an unlisted temperature: a = 4.410 Å and c = 7.309 Å (Schnelle et al., Journal of Physics Condensed Matter, 1997; COD 1510171). The relaxed volume is 1.0% larger. In the measured cell, the relaxed fractional coordinates put every atom within 0.01 Å of its measured place."], "notes_on_the_results": {"notes": ["Relaxed YAuGe: space group P6_3mc, 6 atoms in the primitive cell, 20.72 Å³ per atom, 9.58 g/cm³", "Neighbours: Y has 6 Ge (3 at 2.97 and 3 at 3.33 Å), 6 Au (3 at 3.01 and 3 at 3.30 Å) and 2 Y at 3.68 Å. Au has 4 Ge (3 at 2.61 and 1 at 3.13 Å) and 6 Y (3 at 3.01 and 3 at 3.30 Å). Ge has 4 Au (3 at 2.61 and 1 at 3.13 Å) and 6 Y (3 at 2.97 and 3 at 3.33 Å).", "Formation energy: −0.922 eV per atom, from hcp Y (space group P6_3/mmc, ferromagnetic in r²SCAN+D4, unlike the real metal; the moments lower it by about 40 meV per atom), fcc Au (space group Fm-3m) and Ge (space group Fd-3m).", "Magnetism: no moments. No lower state came from starting with parallel spins.", "Band gap (r²SCAN+D4): none, as the valence and conduction bands overlap, by at least 0.33 eV. The density of states at the Fermi level, averaged over about 0.1 eV, is 0.13 per eV per atom."]}, "run_times": {"this_calculation": ["r²SCAN+D4 single point, 5 runs (6 atoms): from 10 s (320 k-points, light settings) to 19 s (847 k-points) on 4 vCPUs (Intel Xeon), summing to 76 s.", "r²SCAN+D4 relaxation (6 atoms, 405 k-points, 4 steps): 20 s on 4 vCPUs (Intel Xeon).", "r²SCAN+D4 single point with band energies, 2 runs (6 atoms, 486 k-points): 14 s (bands at 13 k-points) and 32 s (bands at 155 k-points) on 4 vCPUs (Intel Xeon).", "r²SCAN+D4 single point with band energies (6 atoms, 486 k-points, bands at 470 k-points): 11 s on 16 vCPUs (AMD EPYC).", "Together these used 12 vCPU-minutes."]}}